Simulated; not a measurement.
{"formula": "Ba2CaYCo8O14", "space_group": "P1", "property": "band gap", "method": {"name": "HSE06, without phonons or spin–orbit coupling", "program": "dft", "known_error": "In our tests on 44 magnetic insulators of 3d metals, HSE06 missed the measured gap, mostly an edge of absorption, by 0.7 eV on average, and was usually too wide."}, "notes": ["Whether the gap is direct is judged in the zone of the magnetic cell, which is twice as large as the crystal's primitive cell and folds its bands.", "The remaining notes are on the crystal's structure and ground state.", "r²SCAN+U can choose the wrong magnetic order, or give one to a crystal that really has none.", "With a U, an order of the d orbitals can distort a crystal far more than it really does."], "caution": "The crystal's structure or ground state is in some doubt; see the notes after the results.", "structure": {"cell": {"a": 6.273, "b": 6.333, "c": 10.253, "alpha": 89.43, "beta": 89, "gamma": 60.52}, "sites": [["Ba", "1a", 0, 0, 0], ["Ba", "1a", 0.3128, 0.3357, 0.4889], ["Ca", "1a", 0.9898, 0.0112, 0.6224], ["Y", "1a", 0.3217, 0.3372, 0.1239], ["Co", "1a", 0.3171, 0.8264, 0.3108], ["Co", "1a", 0.4728, 0.5086, 0.8075], ["Co", "1a", 0.4993, 0.0139, 0.8057], ["Co", "1a", 0.6444, 0.6763, 0.5517], ["Co", "1a", 0.6551, 0.6703, 0.0556], ["Co", "1a", 0.8118, 0.861, 0.3086], ["Co", "1a", 0.837, 0.334, 0.3076], ["Co", "1a", 0.9959, 0.4902, 0.8065], ["O", "1a", 0.1397, 0.6798, 0.2361], ["O", "1a", 0.1511, 0.6878, 0.7722], ["O", "1a", 0.1864, 0.1672, 0.2663], ["O", "1a", 0.1942, 0.1878, 0.7176], ["O", "1a", 0.3312, 0.7571, 0.496], ["O", "1a", 0.4581, 0.5479, 0.9929], ["O", "1a", 0.4908, 0.9878, 0.9968], ["O", "1a", 0.6519, 0.671, 0.7407], ["O", "1a", 0.6602, 0.6735, 0.238], ["O", "1a", 0.6757, 0.1778, 0.2261], ["O", "1a", 0.68, 0.1898, 0.7816], ["O", "1a", 0.739, 0.8963, 0.4981], ["O", "1a", 0.8293, 0.3618, 0.4955], ["O", "1a", 0.9733, 0.4567, 0.9977]], "relaxed_in": "r²SCAN+U (U = 2.3 eV on Co)", "starting_structure": "a calculated one from the Materials Project"}, "values": {"band_gap_eV": 2.05, "gap_type": "indirect", "least_direct_gap_eV": 2.08, "sizes_of_the_largest_moments_within_atomic_spheres_μB": {"Co": 2.86, "O": 0.19}}, "ground_state": {"method": "r²SCAN+U", "program": "dft", "energy_above_hull_meV_per_atom": 18, "band_gap_eV": 1.01, "magnetic_order": "antiferromagnetic"}, "notes_on_the_results": {"notes": ["The remaining notes are on the crystal's structure and ground state.", "The crystal's relaxation began in space group Cm with 26 atoms in the primitive cell, and didn't keep that symmetry."]}, "run_times": {"this_property": ["HSE06 single point with band energies (52 atoms, 8 k-points, bands at 4 k-points, spin-polarised): 2.2 min on 32 vCPUs (AMD EPYC)."]}}